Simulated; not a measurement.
{"formula": "CoGaF5", "space_group": "C2/c", "property": "magnetic ground state among collinear orders", "method": {"name": "r²SCAN+U (U = 2.3 eV on Co)", "program": "dft", "known_error": "On oxides and halides with a U in our tests, it told rightly whether a magnet has a net moment or is an antiferromagnet in 158 of 184, missed measured ordered moments by 0.3 μB on average, and gave an order to 10 of 11 that really have none. Its competing phases and elements may have used any of our builds. Put on one zero, their energies agreed within 0.13 meV per atom in nine of ten, but about one magnetic run in fifty ended in another state."}, "notes": ["The moments are spins alone, and a site's is that within a sphere whose radius is about 0.4 of its atom's shortest bond.", "In our tests on five chlorides and bromides, the gap in r²SCAN with a U was up to 1.5 eV too narrow. We have tested no fluoride, whose gap may be several eV too narrow."], "caution": "Some of these results are doubtful; see the notes after them.", "structure": {"cell": {"a": 8.36, "b": 6.108, "c": 7.324, "beta": 115.33}, "sites": [["Co", "4e", 0, 0.4692, 0.25], ["Ga", "4a", 0, 0, 0], ["F", "4e", 0, 0.0989, 0.25], ["F", "8f", 0.034, 0.2984, 0.9654], ["F", "8f", 0.2413, 0.0507, 0.6317]], "relaxed_in": "r²SCAN+U (U = 2.3 eV on Co)", "starting_structure": "a calculated one from the Alexandria database"}, "values": {"magnetic_order": "antiferromagnetic", "kind_of_order_is_decided_in_this_method": true, "net_moment_μB_per_formula_unit": 0.0, "site_moments_μB": {"Co": [2.61, -2.61]}, "list_of_orders": [{"order": "the ground state's order (spins opposed in all of the Co–Co pairs at 3.68 Å, all at 5.00 Å and none at 5.18 Å)", "energy_meV_per_magnetic_atom": -2.4}, {"order": "spins opposed in all of the Co–Co pairs at 3.68 Å, half at 5.00 Å and half at 5.18 Å", "energy_meV_per_magnetic_atom": -2.2}, {"order": "spins opposed in all of the Co–Co pairs at 3.68 Å, none at 5.00 Å and all at 5.18 Å", "energy_meV_per_magnetic_atom": -2.1}, {"order": "spins opposed in half of the Co–Co pairs at 3.68 Å, none at 5.00 Å and half at 5.18 Å", "energy_meV_per_magnetic_atom": -1.6}, {"order": "parallel spins", "energy_meV_per_magnetic_atom": 0}]}, "ground_state": {"method": "r²SCAN+U", "program": "dft", "energy_above_hull_meV_per_atom": 57}, "notes_on_the_results": {"notes": ["By their coarse meshes of k-points, the list's energies can be several meV off.", "In a separate calculation of its elastic constants at 0 K, a strain lowered the structure's energy, so it came out mechanically unstable. These values are for it undistorted.", "Spins are opposed in all of the Co–Co pairs at 3.68 Å and in all at 5.00 Å. The spins form alternating (001) layers, 3.3 Å apart.", "This is the lowest state found from 11 collinear starts. The list's distances and energies, per Co, are from rougher runs with fewer k-points, on the structure relaxed from parallel spins. With the full k-points, and relaxed only where that promised a gain, this state lies 2.3 meV per Co below parallel spins. Relaxing this order promised next to no gain, so its structure is the one to which the parallel start relaxed. The list leaves out further states, from −1.6 up.", "The electrons with a U may settle in several states, and this is the lowest that a search found in this cell."]}}